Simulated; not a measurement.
{"formula": "CsAg2SnCl8", "space_group": "P-1", "property": "relaxed structure and formation energy", "method": {"name": "r²SCAN+rVV10", "program": "dft", "known_error": "On compounds with a large volume per atom in our tests, it missed measured formation enthalpies by 0.06 eV per atom and volumes by 1.7% on average. Its competing phases and elements may have used any of our builds. Put on one zero, their energies agreed within 0.13 meV per atom in nine of ten, but about one magnetic run in fifty ended in another state."}, "notes": ["The values with spin–orbit coupling rest on a further run, with no atom moved and the spins started along c. All the others leave it out.", "The hull is built from a list of measured and predicted phases of these elements, in the same method. Most of those were relaxed by a learned potential and then loosely by DFT, which in a few left the potential's cell as it was.", "In our tests the cohesive energies of 22 transition metals missed by 0.4 eV per atom on average, and a compound carries its elements' errors in proportion.", "A label such as Cl1 counts that element's sites, in the structure's order.", "The formation energy is relative to bcc Cs, fcc Ag, grey Sn and Cl₂ molecules.", "Our list of phases has no other structure of this formula, so none was compared.", "Its gap is called direct or indirect in the zone of the magnetic cell, which is twice as large as the crystal's primitive cell and folds its bands.", "r²SCAN+rVV10 can choose the wrong magnetic order, or give one to a crystal that really has none."], "caution": "Some of these results are doubtful; see the notes after them.", "values": {"formation_energy_eV_per_atom": -1.17, "energy_above_hull_meV_per_atom": 51, "cohesive_energy_eV_per_atom": 2.93, "band_gap_eV": 0.17, "gap_is_direct": false, "least_direct_gap_eV": 0.2, "density_g_per_cm3": 3.71, "volume_Å3_per_atom": 28.02, "magnetic_order": "antiferromagnetic", "kind_of_order_is_decided_in_this_method": true, "net_moment_μB_per_formula_unit": 0.0, "formation_energy_with_spin_orbit_eV_per_atom": -1.168, "band_gap_with_spin_orbit_eV": 0.14, "dimensions_of_bonding": 3, "is_polar": false, "nearest_neighbours_Å": {"Sn–Cl": 2.43, "Ag–Cl": 2.45, "Cs–Cl": 3.49}, "neighbours": {"Cs": "10 Cl at 3.49 to 3.84 Å", "Ag": "5 Cl (3 at 2.45 to 2.54 and 2 at 2.86 to 2.96 Å) [1 more Cl at 3.42 Å]", "Sn": "6 Cl (2 at 2.43, 2 at 2.45 and 2 at 2.46 Å) [SnCl₆ octahedron]", "Cl1": "1 Sn at 2.45 Å, 1 Ag at 2.96 Å (Sn–Cl–Ag 106°) and 2 Cs at 3.62 and 3.84 Å", "Cl2": "1 Sn at 2.43 Å, 1 Ag at 2.86 Å (Sn–Cl–Ag 86°) and 1 Cs at 3.49 Å", "Cl3": "1 Sn at 2.46 Å and 1 Ag at 2.54 Å (Sn–Cl–Ag 92°)", "Cl4": "2 Ag at 2.45 and 2.54 Å (85° apart) and 2 Cs at 3.56 and 3.57 Å"}, "shortest_distances_of_other_pairs_Å": {"Ag–Ag": 3.37, "Ag–Sn": 3.61}, "lowest_mixture_of_other_formulas": [{"formula": "Cs2SnCl6", "space_group": "Fm-3m", "share_of_atoms": 0.375, "formation_energy_eV_per_atom": -1.883, "structure_is_from": "the Materials Project"}, {"formula": "Ag3Cl5", "space_group": "C2/m", "share_of_atoms": 0.333, "formation_energy_eV_per_atom": -0.621, "structure_is_by_analogy": true}, {"formula": "Ag2SnCl6", "space_group": "Pnnm", "share_of_atoms": 0.188, "formation_energy_eV_per_atom": -0.984, "structure_is_from": "OQMD"}, {"formula": "SnCl4", "space_group": "P2_1/c", "share_of_atoms": 0.104, "formation_energy_eV_per_atom": -1.183, "structure_is_from": "the Materials Project"}], "energy_above_that_mixture_meV_per_atom": 51}, "structure": {"cell": {"a": 6.46, "b": 6.614, "c": 7.974, "alpha": 82.83, "beta": 84.72, "gamma": 86.81}, "sites": [["Cs", "1a", 0, 0, 0], ["Ag", "2i", 0.4632, 0.5151, 0.2098], ["Sn", "1g", 0, 0.5, 0.5], ["Cl", "2i", 0.0797, 0.547, 0.7866], ["Cl", "2i", 0.1947, 0.796, 0.3815], ["Cl", "2i", 0.3238, 0.2871, 0.4717], ["Cl", "2i", 0.4836, 0.2206, 0.0314]], "relaxed_in": "r²SCAN+rVV10", "before_relaxation": {"source": "a calculated one from the Alexandria database", "space_group": "P-1", "cell": {"a": 6.625, "b": 6.898, "c": 8.626, "alpha": 80.61, "beta": 84.05, "gamma": 88.98}, "sites": [["Cs", "1a", 0, 0, 0], ["Ag", "2i", 0.4331, 0.4983, 0.1978], ["Sn", "1g", 0, 0.5, 0.5], ["Cl", "2i", 0.1364, 0.5097, 0.7557], ["Cl", "2i", 0.2425, 0.7566, 0.3628], ["Cl", "2i", 0.2574, 0.2532, 0.4366], ["Cl", "2i", 0.4934, 0.2253, 0.0327]]}}, "notes_on_the_results": {"notes": ["DFT reaches this structure both by itself and after a learned potential has taken the relaxation's first steps. No distortion of lower symmetry was looked for, except any that an order of spins or orbitals brings, so the crystal may be unstable against one.", "The crystal's relaxation moved far from the starting structure.", "Through its 5 Cl, Ag shares edges with 1 Ag and 1 Sn, and a corner with 1 Sn. Through its 6 Cl, Sn shares edges with 2 Ag, and corners with 2 Ag. That count leaves out Cs.", "Spin–orbit coupling changes the gap by at most a third, and on average narrows the direct gaps by under a third of the least one, so the bands are taken not to be inverted by it.", "In r²SCAN+rVV10, a gap as narrow as this crystal's is often half the real one, or less."]}, "run_times": {"relaxation_and_ground_state": ["The learned potential PET-MAD, first guess at the structure, which DFT may not use (12 atoms): 13 s on 4 vCPUs (Intel Xeon).", "r²SCAN+rVV10 single point, 44 runs: from 3 s (12 atoms, 64 k-points, light settings) to 49 s (12 atoms, 288 k-points, spin-polarised) on 16 vCPUs, summing to 11 min.", "r²SCAN+rVV10 relaxation, 13 runs: from 7 s (12 atoms, 40 k-points, 6 steps) to 1.7 min (24 atoms, 36 k-points, spin-polarised, 12 steps) on 16 vCPUs, summing to 7.5 min.", "r²SCAN+rVV10 single point with band energies, 3 runs (24 atoms, spin-polarised): from 11 s (3×3×3 k-mesh, bands at 11 k-points) to 2.5 min (144 k-points, bands at 125 k-points) on 16 vCPUs, summing to 3.8 min.", "r²SCAN+rVV10+SOC single point with band energies, 2 runs (24 atoms, 3×3×3 k-mesh): 65 s (bands at 11 k-points) and 96 s (with a search for the band edges over many further k-points) on 16 vCPUs (Intel Xeon).", "Together these used 6.8 vCPU-hours."]}}